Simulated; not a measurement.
{"formula": "YAuIn2", "space_group": "Cmcm", "property": "optical response and colour of a metal", "method": {"name": "r²SCAN", "program": "dft", "known_error": "In our tests on 21 metals, its reflectance near 633 nm missed the measured one by 4 percentage points in the median, but by 19 to 28 in copper, TiN and AuAl₂, and in an earlier test by 38 in VN."}, "notes": ["The spectrum is that of independent particles, without local fields or spin–orbit coupling. The free electrons' damping isn't calculated, but taken as 0.1 eV. The transitions between bands are smeared by 0.1 eV, and their lifetimes, which would smooth peaks and dips, are left out.", "A reflectance is a flat surface's at normal incidence, and the colour is that of its mirror reflection in daylight. They and ε are means over polarisations. The film is free-standing and has that mean ε, and the sunlight is AM1.5G. The sphere is far smaller than the wavelength, and a value for a range is a mean over photon energy.", "r²SCAN puts the filled d bands of Au too high, so any transitions from them begin too low, in a true metal by some tenths of an eV.", "The lowest plasmon is taken as the first energy at which ε₁ rises through zero with an ε₂ under 2, or under 5 if that zero is sharp. The strongest peak of energy loss can lie far higher. Over 8 eV ε₁ often grazes zero, so the plasmon can be many eV wide, and another zero could have counted. Its energy hasn't been tested against measurement."], "caution": "The crystal's structure or ground state is in some doubt; see the notes after the results.", "values": {"unscreened_plasma_energy_of_free_electrons_eV": 3.84, "least_unscreened_plasma_energy_over_polarisations_eV": 3.42, "polarisation_of_plasmon_and_onset": "along b", "lowest_plasmon_eV": 12.35, "interband_onset_eV": null, "reflectance_percent": {"450 nm": 57, "550 nm": 58, "633 nm": 59, "650 nm": 59}, "permittivity_at_633_nm": {"ε1": -0.57, "ε2": 28}, "interband_ε2": {"0.5 eV": 25, "0.75 eV": 22, "1 eV": 32, "1.25 eV": 34, "1.5 eV": 31, "2 eV": 27, "3 eV": 16, "5 eV": 5.3}, "plasmonic_quality_−ε1/ε2_at_633_nm": 0.02, "colour_CIELAB": {"L*": 81, "a*": 1, "b*": 1, "C*": 1}, "sunlight_absorbed_by_an_opaque_piece_percent": 42, "daylight_through_a_10_nm_film_percent": 19, "width_of_hyperbolic_range_eV": 0.0, "absorption_of_a_small_sphere_in_water_um2_per_um3": {"400 to 700 nm": 13, "700 to 1350 nm": 3.9}, "mean_interband_ε2_from_800_to_2500_nm": 29}, "structure": {"cell": {"a": 4.555, "b": 10.878, "c": 7.39}, "sites": [["Y", "4c", 0, 0.078, 0.25], ["Au", "4c", 0, 0.7915, 0.25], ["In", "8f", 0, 0.3705, 0.0479]], "relaxed_in": "r²SCAN", "starting_structure": "a guess, made by putting other elements into a known structure and scaling its cell"}, "ground_state": {"method": "r²SCAN", "program": "dft", "energy_above_hull_meV_per_atom": 47, "magnetic_order": "none"}, "notes_on_the_results": {"notes": ["The free electrons' plasma energy is 3.84 eV (3.6 along a, 4.4 along b and 3.4 along c). The plasmon is given for light polarised along b, where the crystal conducts best. That polarisation's ε₁ first rises through zero at 0.74 eV, but with an ε₂ of 19 that is too damped to count as a plasmon. The lowest zero that is sharp, or has little loss, is the plasmon at 12.35 eV.", "Up to 8 eV, the mean ε₂ of the transitions between bands has local peaks of 35 at 1.3 eV and 5.9 at 5.7 eV. For light polarised along b, the ε₂ of the transitions between bands is already over 1 at 0.3 eV, the lowest energy that is looked at, so no onset is given. A clear window, in which it stays under 1 just above the plasmon, is looked for only where the plasmon lies under 5 eV.", "At 633 nm, by axis, ε is 4.0 + 28i along a, −5.8 + 30i along b and 0.10 + 26i along c. Depending on the polarisation, it reflects 57% along a, 63% along b and 58% along c, a contrast of 7 points by the unrounded values.", "The absorption of a small sphere of it in water has no strong, clear peak between 0.5 and 5 eV, but rises to 86 μm² per μm³ by 5 eV. The sphere's plasmon needs ε₁ near −3.5 and a small ε₂.", "From 1.75 eV to 3.48 eV, ε₁ is negative for one polarisation and positive for another, and that is the widest of several such stretches. But to count as hyperbolic it has to be larger in size than ε₂ in both, and no such range is 0.05 eV wide. Within that stretch it comes nearest at 2.56 eV, where ε is 3.3 + 18i along a, −8.3 + 17i along b and −0.81 + 24i along c.", "The remaining notes are on the crystal's structure and ground state.", "Another structure of this formula, one from Alexandria in space group I4/mmm, lies 12 meV per atom below the crystal."]}, "run_times": {"this_property": ["r²SCAN single point with independent-particle optics (8 atoms, 320 k-points, 80-point k-mesh for the optics, 120 bands, k·p interpolation between the k-points): 96 s on 4 vCPUs (Intel Xeon)."]}}